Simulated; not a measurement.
{"formula": "Dy3InN", "space_group": "Pm-3m", "property": "surface energy and work function", "of": {"face": "(1 1 0)", "termination": "half a plane of Dy, with DyInN at 1.69 Å beneath it as cut"}, "method": {"name": "r²SCAN on a slab", "program": "our DFT code", "known_error": "In our r²SCAN tests, work functions were 0.2 eV too low on average and up to 0.7 (37 faces of 16 crystals), and five elements' mean surface energies within 21% of measurement; compounds' are untested."}, "notes": ["The surface stress is rough: in our test on one face of a metal, it went from 0.8 to 1.9 N/m with the mesh and the thickness.", "The cut leaves half of one plane on each side, and a face that ends in a whole plane can have very different values.", "The cut breaks 24.6 Dy–Dy (3.39 Å), 18.5 Dy–In (3.39 Å) and 6.2 Dy–N (2.40 Å) bonds per nm², for the two new faces together.", "The slab is bare and stoichiometric. A learned potential (PET-OMat) chose its cut and starting positions, from which r²SCAN relaxed it. A reconstruction may have been missed, and no other thickness was tried.", "The remaining notes are on the crystal's structure and ground state.", "Dy is calculated as trivalent, with its 4f electrons held in the core, so their moment and levels are left out. Its PAW file is pslibrary's, regenerated with an added f projector that was set by agreement with VASP."], "values": {"surface_energy_J_per_m2": 1.5, "work_function_eV": 2.7, "tensile_surface_stress_averaged_over_directions_N_per_m": 1.5, "outer_atoms_move_out_from_slab_middle_A": {"Dy": -0.26}}, "structure": {"cell": {"a": 4.791}, "sites": [["Dy", "3c", 0, 0.5, 0.5], ["In", "1a", 0, 0, 0], ["N", "1b", 0.5, 0.5, 0.5]], "relaxed_in": "r²SCAN", "starting_structure": "a measured one from the Crystallography Open Database", "slab": {"atoms": 25, "thickness_A": 16.9, "surface_cell": {"a": 4.79, "b": 6.78, "gamma": 90.0}}}, "ground_state": {"method": "r²SCAN", "program": "our DFT code", "energy_above_hull_meV_per_atom": 0, "magnetic_order_without_4f_moments": "none"}, "notes_on_the_results": {"notes": ["Another cut of this face gives 1.63 J/m², as the mean of its two sides."]}, "run_times": {"this_property": ["The learned potential PET-OMat, first guess at the structure, which DFT may not use (5 atoms): 10 s on 4 vCPUs (AMD EPYC).", "The learned potential PET-OMat, screening and relaxations of candidate slabs, 3 runs (at most 112 atoms): from 44 s (1 face) to 1.7 min (7 faces) on 16 vCPUs (AMD EPYC), summing to 3.2 min.", "Our DFT code, r²SCAN relaxation in a fixed cell, 5 runs (cell with vacuum, 5 steps): from 17 s (15 atoms, 64 k-points) to 1.7 min (60 atoms, 24 k-points) on 16 vCPUs (AMD EPYC), summing to 4.3 min.", "Our DFT code, r²SCAN single point, 4 runs: from 20 s (5 atoms, 2,016 k-points) to 78 s (15 atoms, 144 k-points, cell with vacuum) on 4 vCPUs (AMD EPYC), summing to 3.0 min.", "Our DFT code, r²SCAN single point, 5 runs: from 15 s (10 atoms, 960 k-points) to 2.2 min (60 atoms, 40 k-points, cell with vacuum) on 16 vCPUs (AMD EPYC), summing to 5.4 min.", "Together these used 3.7 vCPU-hours.", "These runs were for 5 cuts of its faces together."]}}